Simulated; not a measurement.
{"formula": "La4FeSn", "space_group": "Immm", "property": "Bader charges", "method": {"name": "r²SCAN, with Bader's analysis of the density", "program": "our DFT code", "known_error": "In our tests on over 100 crystals, our DFT code's and VASP's mean charges of an element differed by 0.01 e in the median, and by about 0.3 e at most, in perchlorates, where our DFT code's match a calculation with all the electrons."}, "notes": ["Sites are numbered by element in the order of the structure's list, and are given only where an element's atoms differ by 0.05 e or more.", "A Bader charge is not an oxidation state: in a salt it's usually smaller, and in an alloy it also counts how the atoms share the space.", "Our own script averages the atoms' charges, and gives any maximum of the density on a bond between two like atoms of a non-metal or metalloid to those atoms.", "Electrons between the atoms, as in an electride, count as an atom's unless the density has a maximum there.", "The values leave out spin–orbit coupling.", "The remaining notes are on the crystal's structure and ground state.", "r²SCAN puts the magnetic metals Cr, Fe and Co too low in energy beside many of their compounds, so one that has been made can seem unstable, most of all where that element is among its competing phases.", "r²SCAN can give a metal moments that are too large, or that the real one lacks, and can choose the wrong order."], "caution": "The crystal's structure or ground state is in some doubt; see the notes after the results.", "structure": {"cell": {"a": 6.189, "b": 7.351, "c": 16.01}, "sites": [["La", "4g", 0, 0.2776, 0], ["La", "4i", 0, 0, 0.1921], ["La", "8l", 0, 0.2366, 0.3799], ["Fe", "4e", 0.3112, 0, 0], ["Sn", "4j", 0.5, 0, 0.3054]], "relaxed_in": "r²SCAN", "starting_structure": "a calculated one from the Alexandria database"}, "values": {"mean_charges_e": {"La": 0.81, "Fe": -1.33, "Sn": -1.9}, "charges_of_unlike_sites_e": {"La1": 0.53, "La2": 0.95, "La3": 0.87}, "mean_basin_volumes_Å3": {"La": 28.6, "Fe": 23.0, "Sn": 44.7}}, "ground_state": {"method": "r²SCAN", "program": "our DFT code", "energy_above_hull_meV_per_atom": 89, "magnetic_order": "ferromagnetic", "kind_of_order_is_decided_in_this_method": false}, "notes_on_the_results": {"notes": ["The remaining notes are on the crystal's structure and ground state.", "The crystal's relaxation moved far from the starting structure.", "The crystal's relaxation began in space group C2/m with 12 atoms in the primitive cell, and ended within 0.03 Å of the higher symmetry of space group Immm.", "The magnetic order is undecided, since the lowest states are too close to rank with confidence."]}, "run_times": {"this_property": ["Our DFT code, r²SCAN single point with Bader charges (12 atoms, 243 k-points, spin-polarised): 84 s on 16 vCPUs (AMD EPYC)."]}}